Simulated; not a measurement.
{"formula": "Mg5MnS6", "space_group": "C2/m", "property": "relaxed structure and formation energy", "method": {"name": "r²SCAN", "program": "dft", "known_error": "On compounds other than oxides and halides in our tests, it missed measured formation enthalpies by 0.06 eV per atom and volumes by 1.6% on average. Its competing phases and elements may have used any of our builds. Put on one zero, their energies agreed within 0.13 meV per atom in nine of ten, but about one magnetic run in fifty ended in another state."}, "notes": ["A learned potential took the relaxation's first steps, and DFT finished it. No distortion of lower symmetry was looked for, except any that an order of spins or orbitals brings, so the crystal may be unstable against one.", "The hull is built from a list of measured and predicted phases of these elements, in the same method. Most of those were relaxed by a learned potential and then loosely by DFT, which in a few left the potential's cell as it was.", "In our tests the cohesive energies of 22 transition metals missed by 0.4 eV per atom on average, and a compound carries its elements' errors in proportion.", "A label such as Mg1 counts that element's sites, in the structure's order.", "The formation energy is relative to hcp Mg, antiferromagnetic δ-Mn (lower in r²SCAN than its usual form) and orthorhombic S₈.", "Our list of phases has no other structure of this formula, so none was compared.", "Its gap is called direct or indirect in the zone of the magnetic cell, which is twice as large as the crystal's primitive cell and folds its bands.", "r²SCAN can choose the wrong magnetic order, or give one to a crystal that really has none."], "caution": "Some of these results are doubtful; see the notes after them.", "values": {"formation_energy_eV_per_atom": -1.571, "energy_above_hull_meV_per_atom": 13, "cohesive_energy_eV_per_atom": 4.03, "band_gap_eV": 2.72, "gap_is_direct": false, "least_direct_gap_eV": 2.79, "density_g_per_cm3": 2.9, "volume_Å3_per_atom": 17.6, "magnetic_order": "antiferromagnetic", "kind_of_order_is_decided_in_this_method": true, "net_moment_μB_per_formula_unit": 0.0, "dimensions_of_bonding": 3, "is_polar": false, "nearest_neighbours_Å": {"Mg–S": 2.6, "Mn–S": 2.6}, "neighbours": {"Mg1": "6 S at 2.60 Å [MgS₆ octahedron]", "Mg2": "6 S (4 at 2.60 and 2 at 2.61 Å) [MgS₆ octahedron]", "Mg3": "6 S at 2.60 Å [MgS₆ octahedron]", "Mn": "6 S at 2.60 Å [MnS₆ octahedron]", "S1": "5 Mg at 2.60 Å and 1 Mn at 2.60 Å", "S2": "5 Mg (4 at 2.60 and 1 at 2.61 Å) and 1 Mn at 2.60 Å"}, "shortest_distances_of_other_pairs_Å": {"Mg–Mg": 3.67, "Mg–Mn": 3.68}, "lowest_mixture_of_other_formulas": [{"formula": "MgS", "space_group": "Fm-3m", "share_of_atoms": 0.833, "formation_energy_eV_per_atom": -1.677, "structure_is_from": "the Materials Project"}, {"formula": "MnS", "space_group": "F-43m", "share_of_atoms": 0.167, "formation_energy_eV_per_atom": -1.12, "structure_is_from": "the Materials Project"}], "energy_above_that_mixture_meV_per_atom": 13}, "structure": {"cell": {"a": 6.372, "b": 11.037, "c": 6.371, "beta": 109.47}, "sites": [["Mg", "2a", 0, 0, 0], ["Mg", "4g", 0, 0.3338, 0], ["Mg", "4h", 0, 0.1668, 0.5], ["Mn", "2d", 0, 0.5, 0.5], ["S", "4i", 0.2499, 0, 0.7498], ["S", "8j", 0.25, 0.3333, 0.7499]], "relaxed_in": "r²SCAN", "before_relaxation": {"source": "a calculated one from the Alexandria database", "space_group": "C2/m", "cell": {"a": 6.396, "b": 11.071, "c": 6.395, "beta": 109.53}, "sites": [["Mg", "2a", 0, 0, 0], ["Mg", "4g", 0, 0.3338, 0], ["Mg", "4h", 0, 0.1666, 0.5], ["Mn", "2d", 0, 0.5, 0.5], ["S", "4i", 0.2503, 0, 0.7493], ["S", "8j", 0.2491, 0.3339, 0.7492]]}}, "notes_on_the_results": {"notes": ["Through their 6 S, Mg1 and Mg2 each share edges with 10 Mg and 2 Mn, and corners with 4 Mg (Mg–S–Mg 180°) and 2 Mn. Through its 6 S, Mg3 shares edges with 9 Mg and 3 Mn, and corners with 6 Mg (Mg–S–Mg 180°). Through its 6 S, Mn shares edges with 12 Mg, and corners with 6 Mg.", "The MnS in the mixture lies 45 meV per atom below its usual form, which is in space group Fm-3m (COD 9008675).", "The relaxed crystal is itself among the listed phases, one from Alexandria.", "Without a U, the gap in r²SCAN of a compound with moments on an open d shell can be several times too narrow."]}, "run_times": {"relaxation_and_ground_state": ["The learned potential PET-OMat, first guess at the structure, which DFT may not use (12 atoms): 8 s on 4 vCPUs (Intel Xeon).", "r²SCAN single point, 10 runs (spin-polarised): from 9 s (12 atoms, 30 k-points, light settings) to 14 s (12 atoms, 60 k-points) on 4 vCPUs (AMD EPYC), summing to 1.9 min.", "r²SCAN single point, 4 runs (spin-polarised): from 6 s (24 atoms, 18 k-points, light settings) to 23 s (24 atoms, 96 k-points) on 16 vCPUs (AMD EPYC), summing to 51 s.", "r²SCAN relaxation (12 atoms, 60 k-points, spin-polarised, 5 steps): 11 s on 16 vCPUs (AMD EPYC).", "r²SCAN single point with band energies, 2 runs (24 atoms, 96 k-points, spin-polarised): 33 s (bands at 67 k-points) and 47 s (bands at 106 k-points) on 16 vCPUs (AMD EPYC).", "Together these used 46 vCPU-minutes."]}}